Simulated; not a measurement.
{"formula": "Rb2TlCd2F7", "space_group": "I4/mmm", "property": "refractive index and optical absorption", "method": {"name": "r²SCAN by independent particles, moved to HSE06's gap, without excitons, local fields, phonons or spin–orbit coupling", "program": "dft", "known_error": "In our tests on 54 crystals with direct gaps over 1.2 eV, it missed the refractive index measured below the gap by 3% on average, while Abbe numbers were about a quarter too high, and absorption near the edge was often only half the measured."}, "notes": ["If p, d or f levels of Tl form a band edge, spin–orbit coupling mixes them, which can brighten a weak or forbidden transition, though not one that parity forbids, and can shrink the spread between polarisations.", "The onsets rest on HSE06's gap, which is too narrow in such halides, and leave out excitons, which lower a real edge and so take back part of that error. In our tests on five, that gap lay from 1.5 eV under the measured edge of absorption to 0.3 above it.", "In our tests on five halides of Tl or Pb, HSE06's gap with the coupling was 0.4 to 1.0 eV narrower than the measured one.", "Coordinates of k are in the reciprocal axes of the conventional cell.", "The remaining notes are on the crystal's structure and ground state.", "Without spin–orbit coupling, the gap in r²SCAN of a halide of Tl or Pb is typically about 10% too narrow."], "caution": "Some of these results are doubtful; see the notes after them.", "structure": {"cell": {"a": 4.414, "c": 22.635}, "sites": [["Rb", "4e", 0, 0, 0.1845], ["Tl", "2a", 0, 0, 0], ["Cd", "4e", 0, 0, 0.4022], ["F", "2b", 0, 0, 0.5], ["F", "4e", 0, 0, 0.305], ["F", "8g", 0, 0.5, 0.096]], "relaxed_in": "r²SCAN", "starting_structure": "a calculated one from the Alexandria database"}, "values": {"refractive_index_at_long_wavelengths": 1.58, "electronic_permittivity": 2.49, "refractive_index_at_589_nm": 1.6, "refractive_index_at_589_nm_by_polarisation": {"across c": 1.59, "along c": 1.6}, "birefringence_at_long_wavelengths": 0.001, "birefringence_at_589_nm": 0.001, "abbe_number": 49, "onset_of_direct_absorption_at_1_per_μm_eV": 6.27, "onset_above_band_gap_eV": 0.56, "onset_of_direct_absorption_at_10_per_μm_eV": 6.34, "direct_absorption_at_589_nm_per_μm": 0, "efficiency_of_an_ideal_solar_cell_0.5_μm_thick_by_direct_absorption_percent": 0.0}, "ground_state": {"method": "r²SCAN", "program": "dft", "energy_above_hull_meV_per_atom": 22, "magnetic_order": "none"}, "notes_on_the_results": {"notes": ["Every transition is moved up by 1.06 eV, which makes the least direct gap 6.07 eV, as in HSE06. The band gap in HSE06 is 5.72 eV, and without phonons nothing is absorbed between the two.", "The transition across r²SCAN's least direct gap, at the zone-boundary point k = (0.5, 0, 0.5), is weak: its Kane energy 2|p|²/m is 0.12 eV, as a mean over polarisations (0.00 across c and 0.34 along c). The first transition at that point whose mean Kane energy is 1 eV or more lies 0.24 eV higher.", "Some polarisation reaches 1 per μm at 6.07 eV, and at 6.28 eV all of them do, a spread of 0.21 eV. By axis, it is first reached at 6.28 eV across c and 6.07 eV along c. In between, the strongest absorption falls back to 1.7 per μm, at 6.28 eV.", "Up to 13 eV, the mean ε₂, smoothed by 0.1 eV, has 7 peaks, of which the lowest in energy and the most prominent are 2.2 at 7.2 eV, 2.3 at 7.7 eV, 2.1 at 9.3 eV and 1.4 at 10.8 eV.", "Spin–orbit coupling, which is left out, narrows the least direct gap by 0.24 eV, and may move the onsets by as much."]}, "run_times": {"this_property": ["HSE06 single point with band energies (12 atoms, 25 k-points, bands at 5 k-points): 13 s on 16 vCPUs (Intel Xeon).", "r²SCAN single point with independent-particle optics (12 atoms, 100 k-points, 50-point k-mesh for the optics, 104 bands, k·p interpolation between the k-points): 34 s on 4 vCPUs (Intel Xeon).", "r²SCAN single point with independent-particle optics (12 atoms, 100 k-points, 1 k-point for the optics, 27 empty bands): 13 s on 4 vCPUs (Intel Xeon).", "Together these used 6.6 vCPU-minutes."]}}